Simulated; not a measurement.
{"formula": "C10H16MgO14", "space_group": "P2/m", "property": "effective masses", "method": {"name": "r²SCAN+rVV10 without spin–orbit coupling or phonons, as the bare bands' conductivity masses, averaged over each edge's carriers at 300 K", "program": "The DFT code and BoltzTraP2 26.3.1"}, "notes": ["A carrier's mass is the harmonic mean over directions.", "The distance to the next band is the least at one k-point, among the states within 0.1 eV of the edge.", "Values are capped at 50 mₑ. A heavier mass is only rough, and the interpolation's noise can make it far too light.", "Coordinates of k are in the reciprocal axes of the conventional cell.", "The remaining notes are on the crystal's structure and ground state.", "In a crystal of molecules, the gap in r²SCAN+rVV10 was typically 35 to 45% narrower than by G₀W₀ in our tests."], "caution": "Some of these results are doubtful; see the notes after them.", "values": {"electron_mass_mₑ": 2.9, "electron_masses_by_direction_mₑ": {"at 8° from the normal to the ab plane": 1.1, "at 8° from a": 7.0, "along b": "over 50"}, "electron_density_of_states_mass_mₑ": 5.2, "effective_density_of_conduction_states_at_300_K_per_cm3": 2.9e+20, "conduction_bottom_at": "zone-boundary point k = (0, 0.5, 0.5)", "distance_to_the_next_conduction_band_eV": 1.01, "hole_mass_mₑ": 3.9, "hole_masses_by_direction_mₑ": {"at 6° from the normal to the bc plane": 1.4, "at 6° from c": 17, "along b": "over 50"}, "hole_density_of_states_mass_mₑ": 5.9, "effective_density_of_valence_states_at_300_K_per_cm3": 3.6e+20, "valence_top_at": "zone-boundary point k = (0.5, 0.5, 0)", "distance_to_the_next_valence_band_eV": 0.1}, "structure": {"cell": {"a": 6.197, "b": 9.935, "c": 6.403, "beta": 114.4}, "sites": [["Mg", "1a", 0, 0, 0], ["H", "2j", 0.5, 0.2552, 0], ["H", "2n", 0.1896, 0.5, 0.3775], ["H", "4o", 0.0696, 0.267, 0.1341], ["H", "4o", 0.2876, 0.078, 0.418], ["H", "4o", 0.2839, 0.0784, 0.7927], ["C", "2j", 0.5, 0.3638, 0], ["C", "4o", 0.2945, 0.3334, 0.5868], ["C", "4o", 0.3927, 0.4288, 0.7892], ["O", "2i", 0, 0.2089, 0], ["O", "2m", 0.2389, 0, 0.856], ["O", "2m", 0.2699, 0, 0.3196], ["O", "4o", 0.1922, 0.381, 0.3812], ["O", "4o", 0.3172, 0.211, 0.6208]], "relaxed_in": "r²SCAN+rVV10", "starting_structure": "a measured one from the Crystallography Open Database"}, "ground_state": {"method": "r²SCAN+rVV10", "program": "dft", "energy_above_hull_meV_per_atom": 81, "magnetic_order": "none"}, "notes_on_the_results": {"notes": ["Electrons, whose edge lies at the zone-boundary point k = (0, 0.5, 0.5): 1.10 mₑ at 8° from the normal to the ab plane, 7.05 at 8° from a and 650 along b, with a harmonic mean of 2.85. Their density-of-states mass, with all bands and valleys, is 5.16 mₑ. At the edge's own wavevector, the next band lies 1.34 eV higher. Among the states within 0.1 eV of the edge, that vertical distance falls to about 1.01 eV.", "Holes, whose edge lies at the zone-boundary point k = (0.5, 0.5, 0): 1.45 mₑ at 6° from the normal to the bc plane, 16.6 at 6° from c and 60 along b, with a harmonic mean of 3.90. Their density-of-states mass, with all bands and valleys, is 5.94 mₑ. At the edge's own wavevector, the next band lies 0.22 eV lower. Among the states within 0.1 eV of the edge, that vertical distance falls to about 0.10 eV.", "HSE06 puts the valence top at zone-boundary point k = (0, 0.5, 0), so the holes' masses may differ from these."], "on_the_method": {"known_error": "We have no test on crystals of molecules or on bands as narrow as its holes', whose masses depend strongly on the functional, and whose real carriers often hop as small polarons."}}, "run_times": {"this_property": ["r²SCAN+rVV10 single point with band energies, 5 runs (41 atoms, 32 k-points): from 10 s (bands at 50 k-points) to 23 s (bands at 320 k-points) on 16 vCPUs (AMD EPYC), summing to 83 s.", "BoltzTraP2, band interpolation and Boltzmann transport (41 atoms, 6 bands, 560 irreducible k-points): 5 s on 4 vCPUs (Intel Xeon).", "Together these used 22 vCPU-minutes."]}}